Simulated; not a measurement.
{"formula": "NiGeF6", "space_group": "P-31c", "property": "infrared spectrum", "method": {"name": "r²SCAN+U (U = 2.4 eV on Ni), from the harmonic vibrations at Γ and the Born charges, with those charges from Berry phases, and with the electronic permittivity in HSE06", "program": "dft", "known_error": "In our tests of r²SCAN on 200 measured infrared and Raman lines of 41 crystals, half of the frequencies were within 1.6% and nine in ten within 7%, soft ones worst, but no intensity was compared with a measurement; none of those tests was on a magnet."}, "notes": ["In our tests HSE06's electronic permittivity was 5% below the measured one in MnO, and 7 to 25% below PBEsol+U's in four oxides.", "By symmetry, the optical modes are 3A1g + 7Eg, seen in Raman spectra alone; 4A2u + 8Eu, seen in infrared spectra alone; and 4A1u + 4A2g, seen in neither.", "Only a few kinds of bond are examined in naming a mode's motion, so it may also stretch others.", "The lines are at their harmonic, transverse frequencies. Stability away from Γ wasn't calculated. Intensities are areas, averaged over directions and for a mole of the formula as it's written. A relative one has the largest as 100, and is null where symmetry forbids the line. Brackets give the direction of the field that is absorbed. Only the main shares of the kinetic energy are given.", "The remaining notes are on the crystal's structure and ground state.", "In our tests on five chlorides and bromides, the gap in r²SCAN with a U was up to 1.5 eV too narrow. We have tested no fluoride, whose gap may be several eV too narrow.", "r²SCAN+U can choose the wrong magnetic order, or give one to a crystal that really has none."], "caution": "Some of these results are doubtful; see the notes after them.", "values": {"infrared_active_lines": 12, "strongest_line_cm-1": 587, "its_intensity_km_per_mol": 447, "total_intensity_km_per_mol": 2018, "highest_polar_longitudinal_frequency_cm-1": 691, "lines": [{"frequency_cm-1": 111, "symmetry": "Eu (⊥ c)", "relative_intensity": 2, "raman_active": false, "kinetic_energy": "F 62%, Ge 38%"}, {"frequency_cm-1": 126, "symmetry": "Eg", "relative_intensity": null, "raman_active": true, "kinetic_energy": "F 69%, Ni 31%"}, {"frequency_cm-1": 162, "symmetry": "A2g", "relative_intensity": null, "raman_active": false, "kinetic_energy": "F 58%, Ni 42%"}, {"frequency_cm-1": 168, "symmetry": "A1u", "relative_intensity": null, "raman_active": false, "kinetic_energy": "F 56%, Ge 44%"}, {"frequency_cm-1": 180, "symmetry": "Eg", "relative_intensity": null, "raman_active": true, "kinetic_energy": "F 99%"}, {"frequency_cm-1": 208, "symmetry": "Eu (⊥ c)", "relative_intensity": 28, "raman_active": false, "kinetic_energy": "F 67%, Ni 28%"}, {"frequency_cm-1": 210, "symmetry": "A2u (∥ c)", "relative_intensity": 26, "raman_active": false, "kinetic_energy": "F 52%, Ni 48%"}, {"frequency_cm-1": 228, "symmetry": "Eu (⊥ c)", "relative_intensity": 3, "raman_active": false, "kinetic_energy": "F 71%, Ni 22%"}, {"frequency_cm-1": 231, "symmetry": "Eg", "relative_intensity": null, "raman_active": true, "kinetic_energy": "Ni 56%, F 44%"}, {"frequency_cm-1": 253, "symmetry": "Eu (⊥ c)", "relative_intensity": 0, "raman_active": false, "kinetic_energy": "F 71%, Ge 19%"}, {"frequency_cm-1": 256, "symmetry": "A1g", "relative_intensity": null, "raman_active": true, "kinetic_energy": "F 100%"}, {"frequency_cm-1": 272, "symmetry": "A2g", "relative_intensity": null, "raman_active": false, "kinetic_energy": "F 72%, Ni 28%"}, {"frequency_cm-1": 277, "symmetry": "A2u (∥ c)", "relative_intensity": 37, "raman_active": false, "kinetic_energy": "F 77%, Ge 23%"}, {"frequency_cm-1": 332, "symmetry": "A1u", "relative_intensity": null, "raman_active": false, "kinetic_energy": "F 99%"}, {"frequency_cm-1": 349, "symmetry": "Eg", "relative_intensity": null, "raman_active": true, "kinetic_energy": "F 100%"}, {"frequency_cm-1": 354, "symmetry": "Eu (⊥ c)", "relative_intensity": 69, "raman_active": false, "kinetic_energy": "F 66%, Ge 34%"}, {"frequency_cm-1": 359, "symmetry": "A1g", "relative_intensity": null, "raman_active": true, "kinetic_energy": "F 100%"}, {"frequency_cm-1": 360, "symmetry": "A2g", "relative_intensity": null, "raman_active": false, "kinetic_energy": "F 74%, Ni 26%"}, {"frequency_cm-1": 361, "symmetry": "A1u", "relative_intensity": null, "raman_active": false, "kinetic_energy": "F 72%, Ge 28%"}, {"frequency_cm-1": 361, "symmetry": "A2u (∥ c)", "relative_intensity": 0, "raman_active": false, "kinetic_energy": "F 48%, Ni 28%, Ge 24%"}, {"frequency_cm-1": 376, "symmetry": "Eg", "relative_intensity": null, "raman_active": true, "kinetic_energy": "F 90%"}, {"frequency_cm-1": 378, "symmetry": "Eu (⊥ c)", "relative_intensity": 24, "raman_active": false, "kinetic_energy": "F 55%, Ge 29%, Ni 16%"}, {"frequency_cm-1": 471, "symmetry": "Eg", "relative_intensity": null, "raman_active": true, "kinetic_energy": "F 100%", "motion": "stretches Ge–F"}, {"frequency_cm-1": 487, "symmetry": "Eg", "relative_intensity": null, "raman_active": true, "kinetic_energy": "F 99%", "motion": "stretches Ge–F"}, {"frequency_cm-1": 579, "symmetry": "Eu (⊥ c)", "relative_intensity": 89, "raman_active": false, "kinetic_energy": "F 80%, Ge 20%", "motion": "stretches Ge–F"}, {"frequency_cm-1": 587, "symmetry": "A2u (∥ c)", "relative_intensity": 100, "raman_active": false, "kinetic_energy": "F 77%, Ge 23%", "motion": "stretches Ge–F"}, {"frequency_cm-1": 587, "symmetry": "Eu (⊥ c)", "relative_intensity": 73, "raman_active": false, "kinetic_energy": "F 82%, Ge 18%", "motion": "stretches Ge–F"}, {"frequency_cm-1": 646, "symmetry": "A2g", "relative_intensity": null, "raman_active": false, "kinetic_energy": "F 96%", "motion": "stretches Ge–F"}, {"frequency_cm-1": 649, "symmetry": "A1g", "relative_intensity": null, "raman_active": true, "kinetic_energy": "F 100%", "motion": "stretches Ge–F"}, {"frequency_cm-1": 688, "symmetry": "A1u", "relative_intensity": null, "raman_active": false, "kinetic_energy": "F 72%, Ge 28%", "motion": "stretches Ge–F"}]}, "structure": {"cell": {"a": 4.785, "c": 8.95}, "sites": [["Ni", "2c", "1/3", "2/3", 0.25], ["Ge", "2b", 0, 0, 0], ["F", "12i", 0.011, 0.313, 0.1166]], "relaxed_in": "r²SCAN+U (U = 2.4 eV on Ni)", "starting_structure": "a calculated one from the Alexandria database"}, "ground_state": {"method": "r²SCAN+U", "program": "dft", "energy_above_hull_meV_per_atom": 15, "magnetic_order": "antiferromagnetic"}, "notes_on_the_results": {"notes": ["The second strongest line, at 579 cm⁻¹, is 89% as strong as the strongest, so a small error could make them change places.", "The Born charges, as means over directions and each element's atoms, are 2.28 for Ni, 3.83 for Ge and −1.02 for F. A line's dipole needn't follow from the mean Born charges, since their principal values run from −1.69 to −0.66 for F.", "The remaining notes are on the crystal's structure and ground state.", "The crystal lies 15 meV per atom above another structure of this formula, one built by analogy with a form of NiSnF₆, in space group R-3."]}, "run_times": {"this_property": ["r²SCAN+U finite-difference Γ-point phonons with their ground state (16 atoms, 75 k-points, spin-polarised): 3.7 min on 16 vCPUs (Intel Xeon).", "r²SCAN+U single point with Berry-phase polarisation (16 atoms, 75 k-points, spin-polarised): 20 s on 4 vCPUs (Intel Xeon).", "r²SCAN+U single point with Berry-phase polarisation, 8 runs (16 atoms, 75 k-points, spin-polarised): 18 to 27 s each on 16 vCPUs (Intel Xeon), summing to 2.9 min.", "HSE06 single point (16 atoms, 18 k-points, spin-polarised): 32 s on 16 vCPUs (Intel Xeon).", "HSE06 DFPT permittivity and Born charges with their ground state (16 atoms, 18 k-points, further k-points of its own for the field's response, spin-polarised): 4.1 min on 16 vCPUs (Intel Xeon).", "Together these used 3.0 vCPU-hours."]}}